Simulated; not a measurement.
{"formula": "RbCuUS3", "space_group": "Cmcm", "property": "a calculation that gave no result", "of": {"calculation": "small strains"}, "method": {"name": "small strains, for the crystal as relaxed in r²SCAN", "program": "The DFT code for the ground state"}, "notes": ["The remaining notes are on the crystal's structure and ground state.", "A partly filled 5f shell has several states in r²SCAN, and a calculation can end in one that is up to 0.1 eV per atom above the lowest, with another gap and another ranking of the magnetic orders.", "The ground state's moments on uranium are the spins alone, without the orbital moments that spin–orbit coupling brings. The real moments on uranium, and their order, may be quite different, or they may vanish.", "r²SCAN puts the filled 5f levels of uranium too high and the empty ones too low, so the real gap may be much wider than r²SCAN's.", "r²SCAN can choose the wrong magnetic order, or give one to a crystal that really has none."], "caution": "The crystal's structure or ground state is in some doubt; see the notes after the results.", "structure": {"cell": {"a": 4.037, "b": 14.5, "c": 10.36}, "sites": [["Rb", "4c", 0, 0.2581, 0.25], ["Cu", "4c", 0, 0.5347, 0.25], ["U", "4a", 0, 0, 0], ["S", "4c", 0, 0.944, 0.25], ["S", "8f", 0, 0.3821, 0.5617]], "relaxed_in": "r²SCAN", "starting_structure": "a measured one from the Crystallography Open Database"}, "ground_state": {"method": "r²SCAN", "program": "dft", "energy_above_hull_meV_per_atom": 0, "magnetic_order": "ferromagnetic", "kind_of_order_is_decided_in_this_method": false}, "notes_on_the_results": {"notes": ["A strained cell's electrons did not reach self-consistency.", "The remaining notes are on the crystal's structure and ground state.", "The magnetic order is undecided, since the lowest states are too close to rank with confidence.", "The magnetic order is in doubt, since the runs that ranked the orders may have filled the orbitals differently."]}, "run_times": {"this_calculation": ["r²SCAN relaxation in a fixed cell for the elastic constants, 2 runs (12 atoms, 1,350 k-points, spin-polarised): 22 min (5 steps) and 22 min (6 steps) on 16 vCPUs (AMD EPYC).", "r²SCAN relaxation in a fixed cell for the elastic constants, with its SCF unconverged, 4 runs (12 atoms, 1,350 k-points, spin-polarised): 14 to 29 min each on 16 vCPUs (AMD EPYC), summing to 79 min.", "Together these used 33 vCPU-hours."]}}